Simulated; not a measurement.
{"formula": "Ca2ZnWO6", "space_group": "C2/m", "property": "large polarons", "method": {"name": "r²SCAN, by Fröhlich's model and Feynman's solution of it, from the band masses, the Born charges and the vibrations at Γ", "program": "dft", "known_error": "In our tests on six simple semiconductors and halides, the electrons' coupling lay within 20% of the value that follows from measurements in five (listed by Devreese, arXiv:cond-mat/0004497) and was half of it in CuCl (whose measured phonon we took from memory), and holes, edges of d or f bands and compounds of Pb, Bi or Po weren't tested."}, "notes": ["Spin–orbit coupling is left out. Where an edge is made of the levels of W, other than s levels, it can change that carrier's mass severalfold, and the other values change with the mass.", "Masses are in electron masses, at the polar phonons' energy from each band edge, and α is the Fröhlich coupling. The model leaves out short-range forces, which can trap a carrier whatever its α.", "Here k is in the reciprocal vectors of the cell that is given.", "The remaining notes are on the crystal's structure and ground state.", "In a wide-gap oxide of Ti, V, Nb, Ta, Mo or W, the gap in r²SCAN is typically 0 to 15% below the measured edge of absorption, by our tests.", "With spin–orbit coupling a gap in r²SCAN is usually too narrow, so it needn't be nearer the real one than the gap without."], "structure": {"cell": {"a": 9.498, "b": 5.493, "c": 5.497, "beta": 125.02}, "sites": [["Ca", "4i", 0.2499, 0, 0.7313], ["Zn", "2a", 0, 0, 0], ["W", "2d", 0, 0.5, 0.5], ["O", "4i", 0.2648, 0, 0.1642], ["O", "8j", 0.0551, 0.2567, 0.3168]], "relaxed_in": "r²SCAN", "starting_structure": "a calculated one from the Alexandria database"}, "values": {"electron_frohlich_coupling": null, "electron_polaron_binding_meV": null, "electron_polaron_mass_m_e": null, "hole_frohlich_coupling": 2.91, "hole_polaron_binding_meV": 195, "hole_polaron_mass_m_e": null, "mean_longitudinal_polar_phonon_meV": 63}, "ground_state": {"method": "r²SCAN", "program": "dft", "energy_above_hull_meV_per_atom": 40, "magnetic_order": "none"}, "notes_on_the_results": {"notes": ["ε∞ is 4.49 and ε₀ is 46.6, and 1/ε∞ − 1/ε₀, as a mean over directions, is 0.198. The longitudinal polar modes that screen most lie between 27 and 95 meV. One mean stands for them only roughly.", "Electrons, at the zone-boundary point k = (0, 0, 0.5): the conductivity mass is 1.9, and α uses ⟨√m⟩² = 1.8. Summed over the polar modes, α is 3.95, and with a mean phonon of 64 meV the length √(ħ/2mω) is 5.7 Å. The polaron is bound by 269 meV, and its mass is 6.0. With the band's anisotropy, the coupling adds to the polaron's mass, to first order, as α = 5.01 would in a round band. By direction and band, the masses run from about 0.79 to 5.1 or more, so one mass stands for them only roughly. So heavy a carrier, with so short a length, may really be a small polaron, which this model doesn't describe. The band is no ellipsoid, and by a rough estimate its warping could change the polaron's mass by over a fifth. None of these numbers for the electrons counts as a value, since in r²SCAN another valley at the zone-boundary point k = (1, 0, 0), or a flat stretch of the band, lies within 0.05 eV of their edge, and the model leaves that out.", "Holes, at the zone-boundary point k = (1, 0, −0.5): the conductivity mass is 0.82, and α uses ⟨√m⟩² = 0.96. Summed over the polar modes, α is 2.91, and with a mean phonon of 64 meV the length √(ħ/2mω) is 7.8 Å. The polaron is bound by 195 meV, and its mass is 2.0. With the band's anisotropy, the coupling adds to the polaron's mass, to first order, as α = 4.00 would in a round band. By direction and band, the masses run from about 0.41 to 13 or more, so one mass stands for them only roughly. The band is no ellipsoid, and by a rough estimate its warping could change the polaron's mass by over a fifth. So the polaron's mass counts as no value.", "Each band within 0.12 eV of an edge is calculated out to 0.4 Å⁻¹ from it, and interpolated smoothly between the calculated directions. The conductivity mass is from the carriers' mean squared speed in those bands, by Boltzmann's weights. Their kT is set to two fifths of the phonons' energy, so that a parabolic band's current would be carried at that energy.", "For the coupling and the range of masses, a band is taken as a parabola in each direction, which understates α and the polaron's mass where it flattens further out. Where it doesn't reach the phonons' energy, the parabola is fitted where it comes nearest to that, and is rough. In the coupling, a split-off band counts by its Boltzmann factor at 300 K, or is left out if it's over 0.04 eV away and flat in some direction. A polaron's mass is the conductivity mass times the factor that Feynman's whole solution gives for the ellipsoid that best fits its band."]}, "run_times": {"this_property": ["r²SCAN DFPT Γ-point phonons, permittivity and Born charges with their ground state (10 atoms, 72 k-points, further k-points of its own for the field's response): 26 s on 16 vCPUs (Intel Xeon).", "r²SCAN DFPT Γ-point phonons with their ground state (10 atoms, 300 k-points): 41 s on 16 vCPUs (Intel Xeon).", "r²SCAN single point with band energies, 6 runs (10 atoms, 72 k-points): from 8 s (bands at 12 k-points) to 20 s (bands at 105 k-points) on 4 vCPUs (Intel Xeon), summing to 74 s.", "r²SCAN single point with band energies (10 atoms, 72 k-points, bands at 169 k-points): 31 s on 4 vCPUs (Intel Xeon).", "Together these used 25 vCPU-minutes."]}}